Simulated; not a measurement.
{"formula": "LaCuS2", "space_group": "P2_1/c", "property": "point defect", "of": {"defect": "interstitial H"}, "method": {"name": "DD-RSH-CAM supercell at one k-point, with the atoms held where r²SCAN left them after a search in PBEsol, and corrected for its size", "program": "VASP 6.6.1, with our DFT code for the band gap and the permittivities, our DFT code for the step to the valence-band top, and pydefect 0.10.1 for the correction", "known_error": "Hydrogen's levels were 0.13 eV from measured ones on average in eight semiconductors. Any check of this hybrid's levels against measurement, here or in the notes, used r²SCAN's step from the supercell's highest filled level to the valence-band top. None was repeated with the hybrid's own step, which is used here. That step is calculated in our DFT code, and is taken to be the same in VASP."}, "notes": ["Charges from +1 to −1 were calculated, in a supercell of 48 atoms whose images lie 9.9 Å apart. There, at one mean-value k-point, away from Γ, VASP relaxed 13 defect structures with PBEsol, and then, with r²SCAN, the best at each charge that the defect held. A relaxation stops, often at its first step in the second functional, once it is predicted to gain under 4 meV more in the first or 8 meV in the second, and that gain is counted. One that runs out of steps may have up to 50 meV left. The size correction (after Kumagai and Oba) uses a static permittivity of 16.2 to 20.0 by axis.", "Only its likeliest places were calculated, so a lower one may have been missed. Only the nearest neighbours are listed, so longer bonds may be left out.", "The remaining notes are on the crystal's structure and ground state.", "A real form can lie above another if it is made at high pressure or temperature. DFT can also misrank two forms, as r²SCAN puts rutile above anatase, and hcp Co above bcc.", "r²SCAN puts Cu's and Ag's filled d levels too high, so such a compound's gap is typically 0.6 to 1.1 eV too narrow, and can close."], "caution": "Some of these results are doubtful; see the notes after them.", "values": {"host_band_gap_eV": 2.46, "stable_charges": [1, -1], "transition_levels": [{"charges": "+1/-1", "above_valence_band_eV": 1.47, "below_conduction_band_eV": 0.99}]}, "structure": {"cell": {"a": 6.618, "b": 7.311, "c": 6.929, "beta": 98.05}, "sites": [["La", "4e", 0.1898, 0.0534, 0.301], ["Cu", "4e", 0.4258, 0.6608, 0.4496], ["S", "4e", 0.092, 0.7261, 0.4984], ["S", "4e", 0.4156, 0.1173, 0.725]], "relaxed_in": "r²SCAN", "starting_structure": "a measured one from the Crystallography Open Database"}, "ground_state": {"method": "r²SCAN", "program": "our DFT code", "energy_above_hull_meV_per_atom": 12, "magnetic_order": "none"}, "notes_on_the_results": {"notes": ["VASP then ran DD-RSH-CAM on four of the defect's structures and on the perfect cell, with the atoms held. Those are the states that were stable in r²SCAN or might become so, and the hybrid hasn't tested any other charge. The valence-band top is the perfect cell's highest level, moved by DD-RSH-CAM's own step from its k-point to the true top, and the gap of 2.5 eV is DD-RSH-CAM's by our DFT code. The step from the perfect cell's highest filled level to the valence-band top is 0.36 eV, by two DD-RSH-CAM runs in our DFT code on r²SCAN's structures: the perfect supercell at its one k-point, and the crystal's own cell on a k-mesh. Having only one k-point shifts that level, usually downwards through the exact exchange, and counting the step from it cancels that error. DD-RSH-CAM's share of exact exchange falls from 100% at short range to 12% at long range, which is the inverse of the crystal's electronic permittivity, and is half way between at 0.4 Å. In our tests DD-RSH-CAM gives Cu₂O its measured gap, but makes those of CuCl, CuBr and CuI 0.5 to 0.8 eV too wide.", "As the Fermi level rises through the gap, the defect's charge goes from +1 to −1. (+1/−1) lies 1.47 eV above the valence-band top and 0.99 eV below the conduction-band bottom. It takes more than one electron at once (negative U), and there the charge 0 lies 0.44 eV higher.", "Counting from the valence-band top, the study from r²SCAN's energies, in HSE06's gap of 2.2 eV, has (+1/−1) at 1.06 eV. That puts (+1/−1) 1.13 eV below HSE06's conduction-band bottom.", "At a charge of +1, it has 1 S at 1.37 Å. At a charge of −1, it has 2 Cu at 1.62 to 1.67 Å and 1 La at 2.31 Å.", "Much of the conduction-band bottom lies on La, whose 4f levels r²SCAN misplaces, so the defect's levels are less sure than usual.", "The remaining notes are on the crystal's structure and ground state.", "The crystal lies 12 meV per atom above another structure of this formula, one from our own calculations in space group Pnma."]}, "run_times": {"this_property": ["Our DFT code, r²SCAN DFPT permittivity and Born charges with their ground state (16 atoms, 48 k-points, 5×5×5 k-mesh for the density and further k-points of its own for the field's response): 87 s on 16 vCPUs (AMD EPYC).", "Our DFT code, RPA@r²SCAN dielectric matrix at one q-point with its ground state (16 atoms, 2 k-points, 1,385 empty bands, 150 eV screening cutoff): 40 s on 16 vCPUs (AMD EPYC).", "Our DFT code, DD-RSH-CAM single point (16 atoms, 36 k-points): 2.4 min on 16 vCPUs (AMD EPYC).", "Our DFT code, r²SCAN single point (16 atoms, 36 k-points): 17 s on 4 vCPUs (AMD EPYC).", "Our DFT code, HSE06 single point (16 atoms, 36 k-points): 2.6 min on 16 vCPUs (AMD EPYC).", "Our DFT code, r²SCAN single point with band energies (16 atoms, 60 k-points, bands at 4 k-points): 18 s on 4 vCPUs (AMD EPYC).", "Our DFT code, r²SCAN DFPT Γ-point phonons, permittivity and Born charges with their ground state (16 atoms, 48 k-points, 5×5×5 k-mesh for the density and further k-points of its own for the field's response): 2.1 min on 16 vCPUs (AMD EPYC).", "pydefect, finite-size charge corrections, 21 runs: 2 to 3 s each on 4 vCPUs, summing to 43 s.", "Our DFT code, DD-RSH-CAM single point of the perfect supercell for the step to the valence-band top (48 atoms, 1 k-point): 58 s on 16 vCPUs (Intel Xeon).", "Our DFT code, DD-RSH-CAM single point with band edges for the step to the valence-band top (16 atoms, 64 k-points): 1.9 min on 16 vCPUs (Intel Xeon).", "Its runs, timed or not, include those on the perfect crystal, and the semilocal search for the defect's structures."]}}